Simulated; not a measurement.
{"series": "the reactions of one O vacancy (at O257, a vacancy of O) in a stack of amorphous HfO₂ on amorphous InGaZn₄O₇, by the reagent", "what_changes": "the reagent", "about": "These values are gathered from the members' own records, and the series may have further members that aren't given here. A pair of members is compared in the methods that have both. The methods disagree on it if two put it in opposite orders, each by more than any stated margin, and it's otherwise too close to tell if one is within that margin. Signs are counted likewise. A percentage is null where the mean size is within the margin. Agreement between methods doesn't show that they're right.", "quantities": [{"quantity": "the barrier from the start, in eV", "methods_and_checks": [{"for": ["H that leaves", "a proton that strips its H"], "about": "Plane-wave PAW DFT, with waves that fade out about a cutoff of 510 eV and end at 561, the one k-point (¼, ¼, ¼) and 0.01 eV of Gaussian smearing. A learned potential proposed each route, and r²SCAN and HSE06 each relaxed its ends and its elastic band, unless a member's note says otherwise. The other hybrids are single points on HSE06's path, and the other functionals on r²SCAN's. Each member has its own lowest route, so the partner atoms can differ, as well as what the series changes. A route has a start and an end. Each is this route's own local minimum, with the reactants or the products side by side, and their lowest form can lie well under it. Against 10 measured activation energies of H₂'s reaction with dangling bonds and of the H's loss, with zero-point terms, HSE06 was 0.35 eV off on average (16% of their size). That missed our marks, but beat predicting no change between like cases. The others' mean misses were: HISS 0.36 eV (17%), r²SCAN 0.39 eV (18%). At the Si and Ge of a channel, its barriers counted from H₂ in the gas were on average 0.33 eV too low (21%), and its energies to free an H atom 0.48 eV too high (18%). Some of the measured barriers count from H₂ dissolved in the oxide, which could move that first error by 0.1 eV (6%) either way. Those are all in Si, SiGe, SiC or SiO₂, and no other material's, passivant's or step's energy was checked."}, {"for": ["H₂"], "about": "Plane-wave PAW DFT, with waves that fade out about a cutoff of 510 eV and end at 561, the one k-point (¼, ¼, ¼) and 0.01 eV of Gaussian smearing. A learned potential proposed each route, and r²SCAN and HSE06 each relaxed its ends and its elastic band, unless a member's note says otherwise. The other hybrids are single points on HSE06's path, and the other functionals on r²SCAN's. Each member has its own lowest route, so the partner atoms can differ, as well as what the series changes. A route has a start and an end. Each is this route's own local minimum, with the reactants or the products side by side, and their lowest form can lie well under it. A site alone was relaxed once from the clean stack's structure, with no search for lower forms. Against 10 measured activation energies of H₂'s reaction with dangling bonds and of the H's loss, with zero-point terms, HSE06 was 0.35 eV off on average (16% of their size). That missed our marks, but beat predicting no change between like cases. The others' mean misses were: HISS 0.36 eV (17%), r²SCAN 0.39 eV (18%). At the Si and Ge of a channel, its barriers counted from H₂ in the gas were on average 0.33 eV too low (21%), and its energies to free an H atom 0.48 eV too high (18%). Some of the measured barriers count from H₂ dissolved in the oxide, which could move that first error by 0.1 eV (6%) either way. Those are all in Si, SiGe, SiC or SiO₂, and no other material's, passivant's or step's energy was checked."}], "members": [{"member": "H that leaves", "note": "The step is H in the O vacancy → the vacancy + H on a nearby anion, in a cell of charge +1. In r²SCAN the program warned that an end may lie above its minimum, which would make the barrier from it too low. The two paths differ in whether Zn45–O108, O108–Hf146 and Hf178–O237 change, so some of the functionals' spread may come from that.", "HSE06": 1.16, "HISS": 1.37, "r²SCAN": 1.11}, {"member": "H₂", "note": "The step is the O vacancy + H₂ → 2 H on its cations. In HSE06 the program warned that an end may lie above its minimum, which would make the barrier from it too low. In HSE06 the path passes a well of at least 0.23 eV, so it is more than one step, and only one of its tops was climbed. In r²SCAN the path passes a well of at least 0.25 eV, so it is more than one step, and only one of its tops was climbed.", "HSE06": 0.43, "HISS": 0.51, "r²SCAN": 0.37, "r²SCAN+rVV10": 0.39, "RPBE": 0.35}, {"member": "a proton that strips its H", "note": "The step is H in the O vacancy + H on a nearby anion → the vacancy + H₂, in a cell of charge +2. In HSE06 and r²SCAN the end's H₂ is stretched, so it is bound to the site and not free. In HSE06 and r²SCAN the program warned that an end may lie above its minimum, which would make the barrier from it too low. In HSE06 and r²SCAN the end lies under 0.03 eV below the top, and so is hardly a minimum. In HSE06 the path from the end has to climb at least 0.38 eV out of a well past the top, which is more than its barrier. So no rate is given that way. In HSE06 the path passes a well of at least 0.38 eV, so it is more than one step, and only one of its tops was climbed. In HSE06 the path dips at least 0.38 eV under its start on that side of the top, so the barrier from that dip is higher. In r²SCAN the path from the end has to climb at least 0.36 eV out of a well past the top, which is more than its barrier. So no rate is given that way. In r²SCAN the path passes a well of at least 0.36 eV, so it is more than one step, and only one of its tops was climbed. In r²SCAN the path dips at least 0.36 eV under its start on that side of the top, so the barrier from that dip is higher. The two paths differ in whether Zn41–O222 changes, so some of the functionals' spread may come from that.", "HSE06": 2.27, "HISS": 2.26, "r²SCAN": 2.17}], "agreement": {"margin": 0.05, "all methods": {"on_each_member's_sign": {"agree": 3, "disagree": 0}, "on_each_pair's_order": {"agree": 3, "disagree": 0}}, "HISS against HSE06": {"on_each_member's_sign": {"agree": 3, "disagree": 0}, "on_each_pair's_order": {"agree": 3, "disagree": 0}, "mean_difference": 0.0933, "mean_absolute_difference_as_percent_of_the_mean_size": 7.8, "mean_absolute_difference_in_changes_between_members_as_percent_of_their_mean_size": 12.0}, "r²SCAN against HSE06": {"on_each_member's_sign": {"agree": 3, "disagree": 0}, "on_each_pair's_order": {"agree": 3, "disagree": 0}, "mean_difference": -0.07, "mean_absolute_difference_as_percent_of_the_mean_size": 5.4, "mean_absolute_difference_in_changes_between_members_as_percent_of_their_mean_size": 2.7}}}, {"quantity": "the reverse barrier, in eV", "methods_and_checks": [{"for": ["H that leaves", "a proton that strips its H"], "about": "Plane-wave PAW DFT, with waves that fade out about a cutoff of 510 eV and end at 561, the one k-point (¼, ¼, ¼) and 0.01 eV of Gaussian smearing. A learned potential proposed each route, and r²SCAN and HSE06 each relaxed its ends and its elastic band, unless a member's note says otherwise. The other hybrids are single points on HSE06's path, and the other functionals on r²SCAN's. Each member has its own lowest route, so the partner atoms can differ, as well as what the series changes. A route has a start and an end. Each is this route's own local minimum, with the reactants or the products side by side, and their lowest form can lie well under it. Against 10 measured activation energies of H₂'s reaction with dangling bonds and of the H's loss, with zero-point terms, HSE06 was 0.35 eV off on average (16% of their size). That missed our marks, but beat predicting no change between like cases. The others' mean misses were: HISS 0.36 eV (17%), r²SCAN 0.39 eV (18%). At the Si and Ge of a channel, its barriers counted from H₂ in the gas were on average 0.33 eV too low (21%), and its energies to free an H atom 0.48 eV too high (18%). Some of the measured barriers count from H₂ dissolved in the oxide, which could move that first error by 0.1 eV (6%) either way. Those are all in Si, SiGe, SiC or SiO₂, and no other material's, passivant's or step's energy was checked."}, {"for": ["H₂"], "about": "Plane-wave PAW DFT, with waves that fade out about a cutoff of 510 eV and end at 561, the one k-point (¼, ¼, ¼) and 0.01 eV of Gaussian smearing. A learned potential proposed each route, and r²SCAN and HSE06 each relaxed its ends and its elastic band, unless a member's note says otherwise. The other hybrids are single points on HSE06's path, and the other functionals on r²SCAN's. Each member has its own lowest route, so the partner atoms can differ, as well as what the series changes. A route has a start and an end. Each is this route's own local minimum, with the reactants or the products side by side, and their lowest form can lie well under it. A site alone was relaxed once from the clean stack's structure, with no search for lower forms. Against 10 measured activation energies of H₂'s reaction with dangling bonds and of the H's loss, with zero-point terms, HSE06 was 0.35 eV off on average (16% of their size). That missed our marks, but beat predicting no change between like cases. The others' mean misses were: HISS 0.36 eV (17%), r²SCAN 0.39 eV (18%). At the Si and Ge of a channel, its barriers counted from H₂ in the gas were on average 0.33 eV too low (21%), and its energies to free an H atom 0.48 eV too high (18%). Some of the measured barriers count from H₂ dissolved in the oxide, which could move that first error by 0.1 eV (6%) either way. Those are all in Si, SiGe, SiC or SiO₂, and no other material's, passivant's or step's energy was checked."}], "members": [{"member": "H that leaves", "note": "The step is H in the O vacancy → the vacancy + H on a nearby anion, in a cell of charge +1. In r²SCAN the program warned that an end may lie above its minimum, which would make the barrier from it too low. The two paths differ in whether Zn45–O108, O108–Hf146 and Hf178–O237 change, so some of the functionals' spread may come from that.", "HSE06": 1.33, "HISS": 1.36, "r²SCAN": 1.2}, {"member": "H₂", "note": "The step is the O vacancy + H₂ → 2 H on its cations. In HSE06 the program warned that an end may lie above its minimum, which would make the barrier from it too low. In HSE06 the path passes a well of at least 0.23 eV, so it is more than one step, and only one of its tops was climbed. In r²SCAN the path passes a well of at least 0.25 eV, so it is more than one step, and only one of its tops was climbed.", "HSE06": 0.84, "HISS": 1.05, "r²SCAN": 0.73, "r²SCAN+rVV10": 0.73, "RPBE": 0.52}, {"member": "a proton that strips its H", "note": "The step is H in the O vacancy + H on a nearby anion → the vacancy + H₂, in a cell of charge +2. In HSE06 and r²SCAN the end's H₂ is stretched, so it is bound to the site and not free. In HSE06 and r²SCAN the program warned that an end may lie above its minimum, which would make the barrier from it too low. In HSE06 and r²SCAN the end lies under 0.03 eV below the top, and so is hardly a minimum. In HSE06 the path from the end has to climb at least 0.38 eV out of a well past the top, which is more than its barrier. So no rate is given that way. In HSE06 the path passes a well of at least 0.38 eV, so it is more than one step, and only one of its tops was climbed. In HSE06 the path dips at least 0.38 eV under its start on that side of the top, so the barrier from that dip is higher. In r²SCAN the path from the end has to climb at least 0.36 eV out of a well past the top, which is more than its barrier. So no rate is given that way. In r²SCAN the path passes a well of at least 0.36 eV, so it is more than one step, and only one of its tops was climbed. In r²SCAN the path dips at least 0.36 eV under its start on that side of the top, so the barrier from that dip is higher. The two paths differ in whether Zn41–O222 changes, so some of the functionals' spread may come from that.", "HSE06": 0.02, "HISS": 0.0, "r²SCAN": 0.03}], "agreement": {"margin": 0.05, "all methods": {"on_each_member's_sign": {"agree": 2, "disagree": 0, "too_close_to_tell": 1}, "on_each_pair's_order": {"agree": 3, "disagree": 0}}, "HISS against HSE06": {"on_each_member's_sign": {"agree": 2, "disagree": 0, "too_close_to_tell": 1}, "on_each_pair's_order": {"agree": 3, "disagree": 0}, "mean_difference": 0.0733, "mean_absolute_difference_as_percent_of_the_mean_size": 11.9, "mean_absolute_difference_in_changes_between_members_as_percent_of_their_mean_size": 17.6}, "r²SCAN against HSE06": {"on_each_member's_sign": {"agree": 2, "disagree": 0, "too_close_to_tell": 1}, "on_each_pair's_order": {"agree": 3, "disagree": 0}, "mean_difference": -0.0767, "mean_absolute_difference_as_percent_of_the_mean_size": 11.4, "mean_absolute_difference_in_changes_between_members_as_percent_of_their_mean_size": 10.7}}}, {"quantity": "the reaction energy, in eV", "methods_and_checks": [{"for": ["H that leaves", "a proton that strips its H"], "about": "Plane-wave PAW DFT, with waves that fade out about a cutoff of 510 eV and end at 561, the one k-point (¼, ¼, ¼) and 0.01 eV of Gaussian smearing. A learned potential proposed each route, and r²SCAN and HSE06 each relaxed its ends and its elastic band, unless a member's note says otherwise. The other hybrids are single points on HSE06's path, and the other functionals on r²SCAN's. Each member has its own lowest route, so the partner atoms can differ, as well as what the series changes. A route has a start and an end. Each is this route's own local minimum, with the reactants or the products side by side, and their lowest form can lie well under it. Against 10 measured activation energies of H₂'s reaction with dangling bonds and of the H's loss, with zero-point terms, HSE06 was 0.35 eV off on average (16% of their size). That missed our marks, but beat predicting no change between like cases. The others' mean misses were: HISS 0.36 eV (17%), r²SCAN 0.39 eV (18%). At the Si and Ge of a channel, its barriers counted from H₂ in the gas were on average 0.33 eV too low (21%), and its energies to free an H atom 0.48 eV too high (18%). Some of the measured barriers count from H₂ dissolved in the oxide, which could move that first error by 0.1 eV (6%) either way. Those are all in Si, SiGe, SiC or SiO₂, and no other material's, passivant's or step's energy was checked."}, {"for": ["H₂"], "about": "Plane-wave PAW DFT, with waves that fade out about a cutoff of 510 eV and end at 561, the one k-point (¼, ¼, ¼) and 0.01 eV of Gaussian smearing. A learned potential proposed each route, and r²SCAN and HSE06 each relaxed its ends and its elastic band, unless a member's note says otherwise. The other hybrids are single points on HSE06's path, and the other functionals on r²SCAN's. Each member has its own lowest route, so the partner atoms can differ, as well as what the series changes. A route has a start and an end. Each is this route's own local minimum, with the reactants or the products side by side, and their lowest form can lie well under it. A site alone was relaxed once from the clean stack's structure, with no search for lower forms. Against 10 measured activation energies of H₂'s reaction with dangling bonds and of the H's loss, with zero-point terms, HSE06 was 0.35 eV off on average (16% of their size). That missed our marks, but beat predicting no change between like cases. The others' mean misses were: HISS 0.36 eV (17%), r²SCAN 0.39 eV (18%). At the Si and Ge of a channel, its barriers counted from H₂ in the gas were on average 0.33 eV too low (21%), and its energies to free an H atom 0.48 eV too high (18%). Some of the measured barriers count from H₂ dissolved in the oxide, which could move that first error by 0.1 eV (6%) either way. Those are all in Si, SiGe, SiC or SiO₂, and no other material's, passivant's or step's energy was checked."}], "members": [{"member": "H that leaves", "note": "The step is H in the O vacancy → the vacancy + H on a nearby anion, in a cell of charge +1. In r²SCAN the program warned that an end may lie above its minimum, which would make the barrier from it too low. The two paths differ in whether Zn45–O108, O108–Hf146 and Hf178–O237 change, so some of the functionals' spread may come from that.", "HSE06": -0.17, "HISS": 0.01, "r²SCAN": -0.1}, {"member": "H₂", "note": "The step is the O vacancy + H₂ → 2 H on its cations. In HSE06 the program warned that an end may lie above its minimum, which would make the barrier from it too low. In HSE06 the path passes a well of at least 0.23 eV, so it is more than one step, and only one of its tops was climbed. In r²SCAN the path passes a well of at least 0.25 eV, so it is more than one step, and only one of its tops was climbed.", "HSE06": -0.41, "HISS": -0.55, "r²SCAN": -0.37, "r²SCAN+rVV10": -0.34, "RPBE": -0.17}, {"member": "a proton that strips its H", "note": "The step is H in the O vacancy + H on a nearby anion → the vacancy + H₂, in a cell of charge +2. In HSE06 and r²SCAN the end's H₂ is stretched, so it is bound to the site and not free. In HSE06 and r²SCAN the program warned that an end may lie above its minimum, which would make the barrier from it too low. In HSE06 and r²SCAN the end lies under 0.03 eV below the top, and so is hardly a minimum. In HSE06 the path from the end has to climb at least 0.38 eV out of a well past the top, which is more than its barrier. So no rate is given that way. In HSE06 the path passes a well of at least 0.38 eV, so it is more than one step, and only one of its tops was climbed. In HSE06 the path dips at least 0.38 eV under its start on that side of the top, so the barrier from that dip is higher. In r²SCAN the path from the end has to climb at least 0.36 eV out of a well past the top, which is more than its barrier. So no rate is given that way. In r²SCAN the path passes a well of at least 0.36 eV, so it is more than one step, and only one of its tops was climbed. In r²SCAN the path dips at least 0.36 eV under its start on that side of the top, so the barrier from that dip is higher. The two paths differ in whether Zn41–O222 changes, so some of the functionals' spread may come from that.", "HSE06": 2.26, "HISS": 2.26, "r²SCAN": 2.15}], "agreement": {"margin": 0.05, "all methods": {"on_each_member's_sign": {"agree": 2, "disagree": 0, "too_close_to_tell": 1}, "on_each_pair's_order": {"agree": 3, "disagree": 0}}, "HISS against HSE06": {"on_each_member's_sign": {"agree": 2, "disagree": 0, "too_close_to_tell": 1}, "on_each_pair's_order": {"agree": 3, "disagree": 0}, "mean_difference": 0.0133, "mean_absolute_difference_as_percent_of_the_mean_size": 11.3, "mean_absolute_difference_in_changes_between_members_as_percent_of_their_mean_size": 12.0}, "r²SCAN against HSE06": {"on_each_member's_sign": {"agree": 3, "disagree": 0}, "on_each_pair's_order": {"agree": 3, "disagree": 0}, "mean_difference": 0.0, "mean_absolute_difference_as_percent_of_the_mean_size": 7.7, "mean_absolute_difference_in_changes_between_members_as_percent_of_their_mean_size": 6.7}}}]}